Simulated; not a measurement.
{"formula": "Ag2CdSiTe2Se2", "space_group": "C2", "property": "point defect", "of": {"defect": "Se vacancy"}, "method": {"name": "HSE06 supercell at one k-point, with the atoms held where r²SCAN+rVV10 left them after a search in PBEsol, and corrected for its size", "program": "VASP 6.6.1, with our DFT code for the band gap and the permittivities, and pydefect 0.10.1 for the correction", "known_error": "Seven anion vacancies' levels were 0.5 eV from measured ones on average."}, "notes": ["Charges from +2 to −2 were calculated, in a supercell of 48 atoms whose images lie 11.4 Å apart. There, at one mean-value k-point, away from Γ, VASP relaxed 13 defect structures with PBEsol, and then, with r²SCAN+rVV10, the best at each charge that the defect held. A relaxation stops, often at its first step in the second functional, once it is predicted to gain under 4 meV more in the first or 8 meV in the second, and that gain is counted. One that runs out of steps may have up to 50 meV left. The size correction (after Kumagai and Oba) uses a static permittivity of 10.2 to 11.5 by axis.", "Only the nearest neighbours are listed, so longer bonds may be left out.", "The remaining notes are on the crystal's structure and ground state.", "r²SCAN+rVV10 puts Cu's and Ag's filled d levels too high, so such a compound's gap is typically 0.6 to 1.1 eV too narrow, and can close.", "With spin–orbit coupling a gap in r²SCAN+rVV10 is usually too narrow, so it needn't be nearer the real one than the gap without."], "caution": "Some of these results are doubtful; see the notes after them.", "structure": {"cell": {"a": 13.541, "b": 6.044, "c": 6.004, "beta": 114.75}, "sites": [["Ag", "4c", 0.2487, 0, 0.2842], ["Cd", "2a", 0, 0.533, 0], ["Si", "2b", 0, 0.051, 0.5], ["Te", "4c", 0.1277, 0.8039, 0.8387], ["Se", "4c", 0.1102, 0.253, 0.3738]], "relaxed_in": "r²SCAN+rVV10", "starting_structure": "a calculated one from the Open Quantum Materials Database"}, "values": {"host_band_gap_eV": 1.33, "stable_charges": [2, 0, -1], "further_charges_may_be_stable": true, "transition_levels": [{"charges": "+2/0", "above_valence_band_eV": 0.1, "below_conduction_band_eV": 1.23}, {"charges": "0/-1", "above_valence_band_eV": 1.19, "below_conduction_band_eV": 0.14}]}, "ground_state": {"method": "r²SCAN+rVV10", "program": "our DFT code", "energy_above_hull_meV_per_atom": 60, "magnetic_order": "none"}, "notes_on_the_results": {"notes": ["VASP then ran HSE06 on four of the defect's structures and on the perfect cell, with the atoms held. Those are the states that were stable in r²SCAN or might become so, and the hybrid hasn't tested any other charge. The valence-band top is the perfect cell's highest level, moved by r²SCAN's step from its k-point to the true top, and the gap of 1.3 eV is HSE06's by our DFT code. These values leave out spin–orbit coupling, which narrows the ground state's gap by 0.11 eV.", "As the Fermi level rises through the gap, the defect's charge goes from +2 to 0, then −1. (+2/0) lies 0.10 eV above the valence-band top and 1.23 eV below the conduction-band bottom. It takes more than one electron at once, and there the charge +1 lies at most 0.10 eV higher (which is what a free hole adds to the charge of 0), so the size of any negative U isn't known. (0/−1) lies 1.19 eV above the valence-band top and 0.14 eV below the conduction-band bottom.", "Counting from the valence-band top, the study from r²SCAN+rVV10's energies, in the same gap, has (0/−1) at 1.09 eV.", "At a charge of +2, its nearest Si (at first 2.29 Å away) moves about 0.65 Å outwards, its 2 nearest Ag (at first 2.61 to 2.64 Å away) move by 0.5 to 0.9 Å outwards, and its nearest Cd (at first 2.71 Å away) moves about 0.9 Å outwards. At a charge of 0, one Ag atom nearby moves 1.4 Å towards the site, and then has 1 Si at 2.66 Å, 1 Ag at 2.68 Å and 2 Te at 2.84 to 3.06 Å, while one other Ag atom moves 1.1 Å towards the site. At a charge of −1, with one unpaired electron and 65% of the atoms' spin on one Cd, one Si, two Ag and two Te, one Ag atom nearby moves 1.8 Å towards the site, and then has 1 Si at 2.47 Å, 1 Ag at 2.71 Å, 1 Cd at 2.80 Å and 1 Te at 2.83 Å, while one other Ag atom moves 1.4 Å towards the site.", "That near the valence-band top, and at so high a charge, (+2/0) may not lie in the gap at all, given the error of the correction for the cell's size."]}, "run_times": {"this_property": ["Our DFT code, r²SCAN single point, 2 runs (8 atoms): 10 s (48 k-points) and 22 s (200 k-points) on 4 vCPUs.", "Our DFT code, r²SCAN single point with band energies, 3 runs (8 atoms, 96 k-points): from 16 s (bands at 17 k-points) to 44 s (bands at 180 k-points) on 4 vCPUs, summing to 96 s.", "Our DFT code, HSE06 single point with band energies (8 atoms, 75 k-points, bands at 2 k-points): 2.4 min on 16 vCPUs (AMD EPYC).", "Our DFT code, HSE06 single point (8 atoms, 75 k-points): 1.8 min on 16 vCPUs (AMD EPYC).", "Our DFT code, r²SCAN single point with band energies (8 atoms, 100 k-points, bands at 4 k-points): 16 s on 4 vCPUs (AMD EPYC).", "Our DFT code, r²SCAN DFPT Γ-point phonons, permittivity and Born charges with their ground state (8 atoms, 96 k-points, 648-point k-mesh for the density and further k-points of its own for the field's response): 3.2 min on 16 vCPUs (AMD EPYC).", "pydefect, finite-size charge corrections, 17 runs: 2 to 3 s each on 4 vCPUs (AMD EPYC), summing to 35 s.", "Its runs, timed or not, include those on the perfect crystal, and the semilocal search for the defect's structures."]}}